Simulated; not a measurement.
{"formula": "LaMgZn4", "space_group": "P6/mmm", "property": "optical response and colour of a metal", "method": {"name": "r²SCAN", "program": "dft", "known_error": "In our tests on 21 metals, its reflectance near 633 nm missed the measured one by 4 percentage points in the median, but by 19 to 28 in copper, TiN and AuAl₂, and in an earlier test by 38 in VN."}, "notes": ["The spectrum is that of independent particles, without local fields or spin–orbit coupling. The free electrons' damping isn't calculated, but taken as 0.1 eV. The transitions between bands are smeared by 0.1 eV, and their lifetimes, which would smooth peaks and dips, are left out.", "A reflectance is a flat surface's at normal incidence, and the colour is that of its mirror reflection in daylight. They and ε are means over polarisations. The film is free-standing and has that mean ε, and the sunlight is AM1.5G. The sphere is far smaller than the wavelength, and a value for a range is a mean over photon energy. The dip is the lowest clear local minimum from 390 to 750 nm, and its place is only rough.", "r²SCAN misplaces the f levels of La, so the transitions from or to them are unreliable.", "The lowest plasmon is taken as the first energy at which ε₁ rises through zero with an ε₂ under 2, or under 5 if that zero is sharp. The strongest peak of energy loss can lie far higher. Over 8 eV ε₁ often grazes zero, so the plasmon can be many eV wide, and another zero could have counted. Its energy hasn't been tested against measurement."], "values": {"unscreened_plasma_energy_of_free_electrons_eV": 4.74, "least_unscreened_plasma_energy_over_polarisations_eV": 3.66, "polarisation_of_plasmon_and_onset": "across c", "lowest_plasmon_eV": 12.5, "interband_onset_eV": null, "reflectance_percent": {"450 nm": 60, "550 nm": 55, "633 nm": 54, "650 nm": 53}, "permittivity_at_633_nm": {"ε1": -0.51, "ε2": 19}, "dip_in_reflectance": {"wavelength_nm": 670, "reflectance_percent": 52}, "interband_ε2": {"0.5 eV": 45, "0.75 eV": 53, "1 eV": 46, "1.25 eV": 26, "1.5 eV": 21, "2 eV": 19, "3 eV": 11, "5 eV": 7.0}, "plasmonic_quality_−ε1/ε2_at_633_nm": 0.03, "colour_CIELAB": {"L*": 79, "a*": 1, "b*": -4, "C*": 4}, "sunlight_absorbed_by_an_opaque_piece_percent": 37, "daylight_through_a_10_nm_film_percent": 23, "width_of_hyperbolic_range_eV": 0.0, "absorption_of_a_small_sphere_in_water_um2_per_um3": {"400 to 700 nm": 15, "700 to 1350 nm": 5.4}, "mean_interband_ε2_from_800_to_2500_nm": 38}, "structure": {"cell": {"a": 4.344, "c": 7.278}, "sites": [["La", "1a", 0, 0, 0], ["Mg", "1b", 0, 0, 0.5], ["Zn", "4h", "1/3", "2/3", 0.2992]], "relaxed_in": "r²SCAN", "starting_structure": "a guess, made by putting other elements into another crystal's structure, and relaxing or resizing it with learned potentials"}, "ground_state": {"method": "r²SCAN", "program": "dft", "energy_above_hull_meV_per_atom": 0, "magnetic_order": "none"}, "notes_on_the_results": {"notes": ["The free electrons' plasma energy is 4.74 eV (5.2 across c and 3.7 along c). The plasmon is given for light polarised across c, where the crystal conducts best. That polarisation's ε₁ first rises through zero at 1.82 eV, but with an ε₂ of 15 that is too damped to count as a plasmon. The lowest zero that is sharp, or has little loss, is the plasmon at 12.50 eV.", "For light polarised across c, the ε₂ of the transitions between bands is already over 1 at 0.3 eV, the lowest energy that is looked at, so no onset is given. A clear window, in which it stays under 1 just above the plasmon, is looked for only where the plasmon lies under 5 eV.", "At 633 nm, by axis, ε is 1.1 + 20i across c and −3.7 + 17i along c. Depending on the polarisation, it reflects 53% across c and 56% along c, a contrast of 3 points.", "The absorption of a small sphere of it in water has no strong, clear peak between 0.5 and 5 eV, but rises to 70 μm² per μm³ by 5 eV. The sphere's plasmon needs ε₁ near −3.5 and a small ε₂.", "From 0.66 eV to 1.44 eV, ε₁ is negative for one polarisation and positive for another, and that is the widest of several such stretches. But to count as hyperbolic it has to be larger in size than ε₂ in both, and no such range is 0.05 eV wide. Within that stretch it comes nearest at 0.76 eV, where ε is −26 + 70i across c and 8.6 + 34i along c."]}, "run_times": {"this_property": ["r²SCAN single point with independent-particle optics (6 atoms, 600 k-points, 47 empty bands, k·p interpolation between the k-points): 11 min on 4 vCPUs (AMD EPYC)."]}}